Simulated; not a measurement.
{"formula": "Ti2FeCu", "space_group": "Fm-3m", "property": "magnetocrystalline anisotropy and orbital moments", "method": {"name": "r²SCAN with spin–orbit coupling, by second variation with a local stand-in for r²SCAN's exchange–correlation kernel in the spins' response", "program": "dft", "known_error": "We haven't tested its orbital moments against measurements."}, "notes": ["Orbital moments are means over a site's atoms, within atomic spheres, in second variation, and positive where parallel to the atom's spin.", "The finest k-mesh has 729 points, with 44 empty bands and a smearing of 0.1 eV.", "The remaining notes are on the crystal's structure and ground state.", "r²SCAN puts the magnetic metals Cr, Fe and Co too low in energy beside many of their compounds, so one that has been made can seem unstable, most of all where that element is among its competing phases.", "r²SCAN can give a metal moments that are too large, or that the real one lacks, and can choose the wrong order."], "caution": "The crystal's structure or ground state is in some doubt; see the notes after the results.", "structure": {"cell": {"a": 6.056}, "sites": [["Ti", "8c", 0.25, 0.25, 0.25], ["Fe", "4a", 0, 0, 0], ["Cu", "4b", 0.5, 0.5, 0.5]], "relaxed_in": "r²SCAN", "starting_structure": "a calculated one from the Alexandria database"}, "values": {"anisotropy_constant_MJ_per_m3": null, "spin_magnetisation_T": 0.07, "orbital_moments_μB": {"spins along a": {"Ti": -0.009, "Fe": 0.024, "Cu": 0.003}}}, "ground_state": {"method": "r²SCAN", "program": "dft", "energy_above_hull_meV_per_atom": 53, "magnetic_order": "ferrimagnetic"}, "notes_on_the_results": {"notes": ["Spin–orbit coupling is added to the collinear state by second variation. In r²SCAN the spin moments within atomic spheres are Ti 0.69, Fe −1.79, Cu 0.10 μB.", "The crystal and its order are cubic, so to second order in the coupling no direction is favoured. The fourth-order constant that is left isn't calculated. In a metal it is usually some hundredths of a MJ/m³, but can be much more where an atom has a large orbital moment.", "The remaining notes are on the crystal's structure and ground state.", "Another structure of this formula, one from the Materials Project in space group P4/mmm, lies 23 meV per atom below the crystal."]}, "run_times": {"this_property": ["r²SCAN single point with force-theorem magnetic anisotropy (4 atoms, 9×9×9 k-mesh, spin-polarised): 19 s on 4 vCPUs (Intel Xeon)."]}}